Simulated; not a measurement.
{"formula": "AlVF5", "space_group": "Immm", "property": "relaxed structure and formation energy", "method": {"name": "r²SCAN+U (U = 1 eV on V)", "program": "dft", "known_error": "On oxides and halides with a U in our tests, it missed measured formation enthalpies by 0.03 eV per atom and volumes by 1% on average. Its competing phases and elements may have used one too. Put on one zero, their energies agreed within 0.13 meV per atom in nine of ten, but about one magnetic run in fifty ended in another state."}, "notes": ["A learned potential took the relaxation's first steps, and DFT finished it. No distortion of lower symmetry was looked for, except any that an order of spins or orbitals brings, so the crystal may be unstable against one.", "The hull is built from a list of measured and predicted phases of these elements, in the same method. Most of those were relaxed by a learned potential and then loosely by DFT, which in a few left the potential's cell as it was.", "The energies of the metals with a U, and of O₂, F₂ and Cl₂, each have a shift that is fitted to measured formation enthalpies.", "In our tests on fluorides of Cr and Co, the method favoured the metal's higher valence by about 0.2 eV per metal atom, which bears on the energy above the hull.", "A label such as F1 counts that element's sites, in the structure's order.", "The formation energy is relative to fcc Al, V's fitted energy and F₂'s fitted energy.", "The relaxed crystal is itself among the listed phases, one from the Materials Project.", "In our tests on five chlorides and bromides, the gap in r²SCAN with a U was up to 1.5 eV too narrow. We have tested no fluoride, whose gap may be several eV too narrow.", "r²SCAN+U can choose the wrong magnetic order, or give one to a crystal that really has none."], "caution": "Some of these results are doubtful; see the notes after them.", "values": {"formation_energy_eV_per_atom": -3.471, "energy_above_hull_meV_per_atom": 34, "band_gap_eV": 3.19, "gap_is_direct": false, "least_direct_gap_eV": 3.24, "density_g_per_cm3": 3.44, "volume_Å3_per_atom": 11.93, "magnetic_order": "ferromagnetic", "kind_of_order_is_decided_in_this_method": false, "net_moment_μB_per_formula_unit": 3.0, "dimensions_of_bonding": 3, "is_polar": false, "nearest_neighbours_Å": {"Al–F": 1.77, "V–F": 2.03}, "neighbours": {"Al": "6 F (4 at 1.77 and 2 at 1.84 Å) [AlF₆ octahedron]", "V": "6 F (2 at 2.03 and 4 at 2.18 Å) [VF₆ octahedron, angles 71 to 109°]", "F1": "2 Al at 1.77 Å (180° apart)", "F2": "1 Al at 1.84 Å and 2 V at 2.18 Å", "F3": "1 Al at 1.77 Å and 1 V at 2.03 Å (Al–F–V 180°)"}, "shortest_distances_of_other_pairs_Å": {"Al–Al": 3.54, "V–V": 3.54, "Al–V": 3.57}, "lowest_mixture_of_other_formulas": [{"formula": "AlF3", "space_group": "R-3c", "share_of_atoms": 0.571, "formation_energy_eV_per_atom": -3.886, "structure_is_from": "the Materials Project"}, {"formula": "VF2", "space_group": "P4_2/mnm", "share_of_atoms": 0.429, "formation_energy_eV_per_atom": -2.998, "structure_is_from": "the Materials Project"}], "energy_above_that_mixture_meV_per_atom": 34}, "structure": {"cell": {"a": 3.542, "b": 6.204, "c": 7.599}, "sites": [["Al", "2a", 0, 0, 0], ["V", "2c", 0.5, 0.5, 0], ["F", "2b", 0, 0.5, 0.5], ["F", "4g", 0, 0.2962, 0], ["F", "4i", 0, 0, 0.2329]], "relaxed_in": "r²SCAN+U (U = 1 eV on V)", "before_relaxation": {"source": "a calculated one from the Alexandria database", "space_group": "Immm", "cell": {"a": 3.594, "b": 6.322, "c": 7.705}, "sites": [["Al", "2a", 0, 0, 0], ["V", "2c", 0.5, 0.5, 0], ["F", "2b", 0, 0.5, 0.5], ["F", "4g", 0, 0.295, 0], ["F", "4i", 0, 0, 0.2319]]}}, "notes_on_the_results": {"notes": ["Another state ties with parallel spins, which are shown by convention.", "Through its 6 F, Al shares corners with 2 Al (Al–F–Al 180°) and 6 V. Through its 6 F, V shares edges with 2 V, and corners with 6 Al.", "Another structure of this formula, one built by analogy in space group Cmcm, lies 3 meV per atom below the crystal, which counts as a tie, and has nearly the same volume.", "The magnetic order is undecided, since the lowest states are too close to rank with confidence.", "Occupations of the d shells' natural orbitals, out of 1 for each spin, with U = 1 eV on V: V, majority 1.00 × 2, 0.99, 0.11, 0.08 and minority 0.09, 0.07, 0.03 × 2, 0.02.", "The band gap is indirect, from the zone-boundary point k = (0, 0, 1) to the zone-boundary point k = (0.5, 0, 0.5). Both edges of the gap belong to the majority spin. The least direct gap within one spin lies at the zone-boundary point k = (0.5, 0.5, 0). Here k is in the reciprocal axes of the conventional cell."]}, "run_times": {"relaxation_and_ground_state": ["The learned potential PET-OMat, first guess at the structure, which DFT may not use (7 atoms): 8 s on 4 vCPUs (Intel Xeon).", "r²SCAN+U single point, 16 runs: from 5 s (7 atoms, 80 k-points, light settings) to 15 s (7 atoms, 576 k-points, spin-polarised) on 4 vCPUs (AMD EPYC), summing to 2.3 min.", "r²SCAN+U single point, 4 runs (spin-polarised): from 8 s (28 atoms, 48 k-points, light settings) to 12 s (14 atoms, 288 k-points) on 16 vCPUs (AMD EPYC), summing to 36 s.", "r²SCAN+U relaxation (7 atoms, 135 k-points, spin-polarised, 6 steps): 15 s on 4 vCPUs (AMD EPYC).", "r²SCAN+U single point with band energies (7 atoms, 576 k-points, bands at 139 k-points, spin-polarised): 8 s on 16 vCPUs (AMD EPYC).", "r²SCAN+U single point with band energies (7 atoms, 576 k-points, bands at 15 k-points, spin-polarised): 16 s on 4 vCPUs (AMD EPYC).", "Together these used 23 vCPU-minutes."]}}